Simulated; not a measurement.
{"formula": "C12H12CdCl2N2O2", "space_group": "P-1", "property": "point defect", "of": {"defect": "C vacancy", "site": ["C", "2i", 0.4128, 0.8327, 0.519]}, "method": {"name": "DD-RSH-CAM supercell at one k-point, with the atoms held where r²SCAN+rVV10 left them after a search in PBEsol, and corrected for its size", "program": "VASP 6.6.1, with our DFT code for the band gap and the permittivities, and pydefect 0.10.1 for the correction"}, "notes": ["VASP then ran DD-RSH-CAM on four of the defect's structures and on the perfect cell, with the atoms held. Those are the states that were stable in r²SCAN or might become so, and the hybrid hasn't tested any other charge. The valence-band top is the perfect cell's highest level, moved by r²SCAN's step from its k-point to the true top, and the gap of 5.0 eV is DD-RSH-CAM's by our DFT code. DD-RSH-CAM's share of exact exchange falls from 100% at short range to 31% at long range, which is the inverse of the crystal's electronic permittivity, and is half way between at 0.4 Å.", "Only the nearest neighbours are listed, so longer bonds may be left out.", "The remaining notes are on the crystal's structure and ground state.", "The gap in r²SCAN+rVV10 is typically 20 to 30% too narrow, by our tests."], "caution": "Some of these results are doubtful; see the notes after them.", "structure": {"cell": {"a": 3.853, "b": 7.893, "c": 9.94, "alpha": 84.09, "beta": 82.65, "gamma": 83.68}, "sites": [["N", "2i", 0.0152, 0.2154, 0.8044], ["H", "2i", 0.0288, 0.6018, 0.0533], ["H", "2i", 0.0793, 0.9075, 0.6972], ["H", "2i", 0.1955, 0.5969, 0.766], ["H", "2i", 0.184, 0.41, 0.3173], ["H", "2i", 0.4068, 0.6062, 0.1332], ["H", "2i", 0.3437, 0.7023, 0.5309], ["Cd", "1a", 0, 0, 0], ["C", "2i", 0.0201, 0.5129, 0.7345], ["C", "2i", 0.1206, 0.6152, 0.1507], ["C", "2i", 0.1922, 0.2409, 0.6866], ["C", "2i", 0.2687, 0.9464, 0.6127], ["C", "2i", 0.3564, 0.1147, 0.5943], ["C", "2i", 0.4128, 0.8327, 0.519], ["O", "2i", 0.2223, 0.4048, 0.6365], ["Cl", "2i", 0.4186, 0.178, 0.1001]], "relaxed_in": "r²SCAN+rVV10", "starting_structure": "a measured one from the Crystallography Open Database"}, "values": {"host_band_gap_eV": 4.96, "stable_charges": [1, 0], "further_charges_may_be_stable": true, "transition_levels": [{"charges": "+1/0", "above_valence_band_eV": 0.87, "below_conduction_band_eV": 4.09}]}, "ground_state": {"method": "r²SCAN+rVV10", "program": "our DFT code", "energy_above_hull_meV_per_atom": 215, "magnetic_order": "none"}, "notes_on_the_results": {"notes": ["Charges from +2 to −2 were calculated, in a supercell of 124 atoms whose images lie 10.4 Å apart. There, at one mean-value k-point, away from Γ, VASP relaxed 13 defect structures with PBEsol, and then, with r²SCAN+rVV10, the best at each charge that the defect held. A relaxation stops, often at its first step in the second functional, once it is predicted to gain under 4 meV more in the first or 8 meV in the second, and that gain is counted. One that runs out of steps may have up to 50 meV left. The size correction (after Kumagai and Oba) uses a static permittivity of 3.9 to 5.6 by axis. Of two sites it is on the one that is lowest at a charge of 0, by 0.53 eV in PBEsol. Its other charges were started only there, and on another site its levels may differ. Of the six sites that C has, only three were calculated.", "A charge of −1 isn't counted, since its last carriers may belong to the host, and stay near the defect only in so small a cell. But it may be a real state of the defect.", "As the Fermi level rises through the gap, the defect's charge seems to go from +1 to 0, then −1. (+1/0) lies 0.87 eV above the valence-band top and 4.09 eV below the conduction-band bottom. (0/−1) isn't settled, and came out 4.58 eV above the valence-band top and 0.38 eV below the conduction-band bottom.", "Counting from the valence-band top, the study from r²SCAN+rVV10's energies, in HSE06's gap of 3.6 eV, has (+1/0) at 0.28 eV. That puts (+1/0) 3.37 eV below HSE06's conduction-band bottom.", "At a charge of 0, one H atom nearby moves 2.1 Å, into the empty site, and then has 1 C at 1.10 Å, while one other H atom moves 1.4 Å towards the site, and 3 atoms have between them formed 1 C–H bond of 1.10 Å and 1 C–C bond of 1.51 Å. At a charge of −1, with one unpaired electron and 59% of the atoms' spin on two N and three C, one H atom nearby moves 2.0 Å, into the empty site, and then has 1 C at 1.10 Å, while one other H atom moves 1.4 Å towards the site, and 3 atoms have between them formed 1 C–H bond of 1.10 Å and 1 C–C bond of 1.52 Å. At a charge of +1, with one unpaired electron and 62% of the atoms' spin on two N and two C, one H atom nearby moves 2.1 Å, into the empty site, and then has 1 C at 1.10 Å, while one other H atom moves 1.3 Å towards the site, and 3 atoms have between them formed 1 C–H bond of 1.10 Å and 1 C–C bond of 1.50 Å.", "At a charge of −2, DD-RSH-CAM leaves a force of 1.1 eV/Å, net of any in the perfect cell, on an atom of a localised state that misses being stable by 0.04 eV, so that state might gain up to some tenths of an eV by relaxing.", "It didn't settle on every site, so a lower one may have been missed.", "In the study in r²SCAN, the last hole at a charge of +1 is bound hardly more deeply, if at all, than one that traps itself in the perfect crystal, which gains perhaps 0.20 eV with its self-interaction avoided. So it may belong or pass to the host, and that charge may not be stable. In our tests on nine oxides of Zn, Cd or main-group metals, DD-RSH-CAM's gap was always wider than the measured one, by 0.7 eV on average. So this gap may be too wide, and levels may lie nearer one edge or both than is given."], "on_the_method": {"known_error": "This sort of defect wasn't checked systematically, but donors' levels deeper than 0.1 eV were 0.4 eV from measured ones on average, and anion vacancies' 0.2 eV."}}, "run_times": {"this_property": ["Our DFT code, r²SCAN DFPT permittivity and Born charges with their ground state (31 atoms, 36 k-points, further k-points of its own for the field's response): 38 s on 16 vCPUs (Intel Xeon).", "Our DFT code, RPA@r²SCAN dielectric matrix at one q-point with its ground state (31 atoms, 2 k-points, 1,238 empty bands, 150 eV screening cutoff): 28 s on 16 vCPUs (Intel Xeon).", "Our DFT code, DD-RSH-CAM single point (31 atoms, 36 k-points): 3.5 min on 16 vCPUs (Intel Xeon).", "Our DFT code, DD-RSH-CAM's screened stand-in single point with band energies (31 atoms, 36 k-points, bands at 2 k-points): 3.4 min on 16 vCPUs (Intel Xeon).", "Our DFT code, r²SCAN single point, 2 runs (31 atoms): 6 s (36 k-points) and 13 s (144 k-points) on 16 vCPUs (AMD EPYC).", "Our DFT code, r²SCAN single point with band energies, 3 runs (31 atoms, 36 k-points): from 7 s (bands at 15 k-points) to 15 s (bands at 129 k-points) on 16 vCPUs (AMD EPYC), summing to 31 s.", "Our DFT code, HSE06 single point with band energies (31 atoms, 36 k-points, bands at 2 k-points): 2.0 min on 16 vCPUs (AMD EPYC).", "Our DFT code, r²SCAN single point with band energies (31 atoms, 64 k-points, bands at 4 k-points): 9 s on 16 vCPUs (AMD EPYC).", "Our DFT code, r²SCAN DFPT Γ-point phonons, permittivity and Born charges with their ground state (31 atoms, 36 k-points, further k-points of its own for the field's response): 54 s on 16 vCPUs (AMD EPYC).", "pydefect, finite-size charge corrections, 16 runs: 2 s each on 4 vCPUs, summing to 32 s.", "Its runs, timed or not, include those on the perfect crystal, and the semilocal search for the defect's structures."]}}